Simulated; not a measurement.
{"formula": "CmI2Cl", "space_group": "C2/m", "property": "refractive index and optical absorption", "method": {"name": "r²SCAN+rVV10 by independent particles, moved to HSE06's gap, without excitons, local fields, phonons or spin–orbit coupling", "program": "dft", "known_error": "We have no test on magnets, and in our tests on 54 other crystals with direct gaps over 1.2 eV, it missed the refractive index measured below the gap by 3% on average."}, "notes": ["Spin–orbit coupling, which is left out, narrows the band gap by an estimated 0.34 eV, and may move the onsets by as much.", "The onsets share the error of HSE06's gap. We have no test on such magnets, and in our tests on four magnetic dioxides of actinides HSE06 missed the measured gap by 0.3 eV on average.", "Coordinates of k are in the reciprocal axes of the conventional cell.", "The remaining notes are on the crystal's structure and ground state.", "Nearly all the compounds of Cm from which the hull is built are copies of like elements' compounds, so a missing competing phase is likelier than usual.", "The gap of a halide in r²SCAN+rVV10 is typically 25 to 35% too narrow, by our tests.", "With spin–orbit coupling a gap in r²SCAN+rVV10 is usually too narrow, so it needn't be nearer the real one than the gap without.", "r²SCAN+rVV10 can choose the wrong magnetic order, or give one to a crystal that really has none."], "structure": {"cell": {"a": 7.659, "b": 12.623, "c": 7.291, "beta": 108.99}, "sites": [["Cm", "4g", 0, 0.1617, 0], ["I", "8j", 0.2491, 0.1672, 0.7434], ["Cl", "4i", 0.1924, 0, 0.219]], "relaxed_in": "r²SCAN+rVV10", "starting_structure": "a guess, made by putting other elements into another crystal's structure, with its cell estimated from like compounds, by learned potentials and a fit to DFT's volumes"}, "values": {"refractive_index_at_long_wavelengths": 1.93, "electronic_permittivity": 3.72, "refractive_index_at_589_nm": 1.98, "refractive_index_at_589_nm_by_polarisation": {"at 45° from c": 1.94, "along b": 1.97, "at 26° from a": 2.05}, "birefringence_at_long_wavelengths": 0.094, "birefringence_at_589_nm": 0.11, "abbe_number": 23, "onset_of_direct_absorption_at_1_per_μm_eV": 4.19, "onset_above_band_gap_eV": 0.33, "onset_of_direct_absorption_at_10_per_μm_eV": 4.43, "direct_absorption_at_589_nm_per_μm": 0, "efficiency_of_an_ideal_solar_cell_0.5_μm_thick_by_direct_absorption_percent": 0.0}, "ground_state": {"method": "r²SCAN+rVV10", "program": "dft", "energy_above_hull_meV_per_atom": 57, "magnetic_order": "antiferromagnetic"}, "notes_on_the_results": {"notes": ["Every transition is moved up by 1.25 eV, which makes the least direct gap 4.03 eV, as in HSE06. The band gap in HSE06 is 3.87 eV, and without phonons nothing is absorbed between the two.", "The transition across r²SCAN+rVV10's least direct gap, at the zone-boundary point k = (0, 1, 0), is forbidden or nearly so: its Kane energy 2|p|²/m is under 0.01 eV. The first transition at that point whose mean Kane energy is 1 eV or more lies 1.51 eV higher.", "The polarisations' onsets lie close together: their spread, from where one reaches 1 per μm to where all do, is 0.06 eV.", "Up to 11 eV, the mean ε₂, smoothed by 0.1 eV, has peaks of 1.6 at 4.7 eV, 4.3 at 5.8 eV, 4.9 at 7.7 eV and 5.1 at 9.0 eV.", "In a magnet one shift for all transitions is crude, and those within an ion's own shell, which colour many such crystals, are missing. Local fields would lower the index and the absorption most for light polarised perpendicular to its layers. In our tests on four layered semiconductors, that index less the one within the layers was 0.2 to 0.6 too high, so a large birefringence may be half the real one, and a small one many times too small or of the wrong sign. If p, d or f levels of Cm and I form a band edge, spin–orbit coupling mixes them, which can brighten a weak or forbidden transition, though not one that parity forbids. r²SCAN+rVV10 misplaces the f levels of Cm, so the transitions from or to them are unreliable."]}, "run_times": {"this_property": ["HSE06 single point with band energies (8 atoms, 3×3×3 k-mesh, bands at 7 k-points, spin-polarised): 2.2 min on 16 vCPUs (AMD EPYC).", "r²SCAN+rVV10 single point with independent-particle optics, 2 runs (8 atoms, 5×5×5 k-mesh, spin-polarised): 64 s (1 k-point for the optics, 46 empty bands) and 7.6 min (80 empty bands, k·p interpolation between the k-points) on 16 vCPUs (Intel Xeon).", "Together these used 2.9 vCPU-hours."]}}